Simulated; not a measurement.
{"material": "amorphous SiO₂/largely crystalline HfO₂ with an oxide layer of 75% Tc and 25% Nb", "family": "dipole layers between amorphous silica and largely crystalline hafnia", "design": {"dopant": "Nb", "codopant": "Tc", "share": 75}, "added_cations_1e14_per_cm2": {"Nb": 1.81, "Tc": 5.44}, "method": "Learned potentials made this structure. NEP89 quenched the two films, and PET-MAD relaxed them, and then, with every mass set to 25 u, melted the middle of the stack at 5000 K, held it at 3200 K for 4.5 ps, cooled it to 1400 K in 9 ps and then to 100 K, and relaxed it. r²SCAN at 500 eV (PAW, Γ point, dipole correction) then relaxed it for up to 12 steps, towards 0.12 eV/Å. Atoms tagged 0 stayed where the potentials put them, and those tagged 2 moved as one body. The undoped stacks' and crystalline oxides' values were calculated beforehand in the DFT code, with the same PAW files. A threshold shift is the vacuum step of a blank, which is the same stack with a layer of HfO₂, less this stack's. In trials with Tc alone, no chain of bonds joined the silica to the hafnia in 8 of 11 cells. The shift of such a cell is that of two separate faces with the oxide between them, and not of a bonded gate stack.", "check_against_measurements": "This method missed its check: for six elements, differences between mean shifts were 0.32 V off, where 0.25 was allowed and predicting no change gives 0.44. That supports a large change's direction, and not its size. The other quantities are unchecked. No measured shift was compared for Nb. No measured shift was compared for Tc.", "limits": "There is no silicon channel, gate metal or fixed charge, and the layer was put at the interface by hand. The potentials have no explicit long-range electrostatics. PET-MAD's energies favour large dipoles more than r²SCAN's do, so it probably exaggerates differences between layers. The slab's free faces can set its gap. The melt's height is fixed by an assumed volume for each oxide, which the added thickness mostly repeats.", "note": "This is one small glass. Its step scatters from glass to glass by 0.6 to 1.2 V, depending on the layer, so only the mean of many is a prediction. A state's shares are as the DFT code divides it among the atoms, and another division would give other shares.", "zero_of_the_shifts": "The blank only adds HfO₂ to HfO₂, which should shift nothing, yet its vacuum step lies 0.26 ± 0.05 V from that of the stack with no layer, for an unknown cause. So the zero of these shifts is unsure by about that much, and those from the blank were mostly more negative than the measured ones.", "left_out_of_the_mean_because": "the gap was under 0.2 eV", "r2SCAN": {"vacuum_step_hafnia_less_silica_eV": -1.267, "slab_gap_eV": 0.041, "highest_filled_state_shares": {"O": 0.95, "Si": 0.0, "Hf": 0.05, "Nb": 0.0, "Tc": 0.0}, "lowest_empty_state_shares": {"O": 0.46, "Si": 0.0, "Hf": 0.03, "Nb": 0.01, "Tc": 0.5}, "threshold_shift_V": -0.321, "largest_force_left_eV_per_angstrom": 0.384, "dopants": {"Nb": {"effective_coordination_number": 5.57, "oxygen_bond_angstrom": 1.989, "share_of_its_oxygens_on_Si": 0.0, "share_of_its_oxygens_on_Hf": 0.92}, "Tc": {"effective_coordination_number": 3.98, "oxygen_bond_angstrom": 1.725, "share_of_its_oxygens_on_Si": 0.0, "share_of_its_oxygens_on_Hf": 0.48}}, "Si_O_Si_bridges": 48, "oxygens_on_one_Si": 0, "O_O_bonds": 0}, "structure_from_the_learned_potentials": {"cell_angstrom": [10.5, 10.5, 32.0], "elements": "O Si O O Si O O O O O O O Si Si O O Si Si O O Si O O O O O O Si Si O Si Si O Si Si Si O Si O O O Si Si O O O O O Si Si O O Si Si O O O O O O Si O O O O Si O O O O Si O O O O Hf O O Hf O O O O O O O Hf O O O O O O Hf O O O O Hf O O O Hf Hf O O Hf Hf O O O O O O O O Hf O Hf O Hf Hf O Hf O Hf O Hf O Hf Hf O Hf O O Hf O Hf Hf O O Hf O Hf Nb Tc O O O O O O O O O O O O O O O Tc O Nb O O O O O O O Tc O O Tc Tc O Tc", "tags": "1110101000100111000001001001111110110001010111110001001000010100101100101222221122111122212121221122121111222111111212221222212121112121222112111111111111111111111111111111111111", "positions_angstrom": [[2.488, 5.397, 10.399], [1.912, 8.125, 12.054], [10.234, 1.904, 11.162], [10.174, 3.996, 5.363], [6.002, 1.602, 11.928], [6.128, 1.006, 5.841], [5.673, 1.532, 10.331], [4.032, 7.667, 8.464], [0.287, 7.834, 7.679], [8.171, 8.088, 8.028], [5.294, 0.256, 12.545], [9.475, 1.37, 5.754], [5.433, 10.312, 6.735], [3.199, 4.13, 9.655], [9.802, 8.408, 9.997], [8.894, 10.141, 11.661], [9.619, 8.668, 8.429], [2.504, 10.096, 6.997], [2.319, 4.42, 5.741], [2.261, 8.677, 6.195], [0.765, 8.012, 6.134], [6.841, 7.042, 10.056], [1.303, 0.606, 6.624], [10.314, 9.224, 5.524], [8.348, 7.556, 12.09], [5.412, 8.695, 6.418], [7.575, 3.194, 5.665], [2.271, 5.226, 12.022], [4.671, 9.336, 12.029], [4.668, 4.103, 10.381], [6.814, 7.061, 11.672], [8.773, 1.156, 11.121], [10.232, 4.157, 9.943], [4.936, 7.294, 7.16], [5.081, 4.42, 11.943], [0.691, 3.191, 10.826], [6.409, 2.52, 7.967], [6.594, 1.3, 9.028], [6.242, 6.45, 7.607], [2.105, 2.911, 9.989], [8.523, 5.543, 8.587], [9.472, 8.652, 11.564], [10.264, 0.127, 6.408], [8.119, 1.185, 9.614], [1.161, 4.029, 12.157], [3.194, 8.956, 12.67], [6.271, 5.555, 12.091], [5.753, 8.138, 12.273], [9.132, 2.937, 6.071], [0.816, 5.0, 5.995], [6.099, 10.469, 8.218], [2.195, 8.078, 10.453], [6.217, 2.586, 6.342], [9.75, 4.507, 8.461], [1.821, 6.624, 12.656], [9.269, 3.171, 7.676], [0.504, 5.069, 7.593], [4.152, 6.164, 6.284], [0.719, 6.55, 5.431], [4.426, 9.41, 10.421], [3.755, 4.588, 6.514], [3.714, 4.887, 12.687], [2.544, 9.824, 8.589], [3.454, 4.271, 8.078], [0.407, 8.673, 12.335], [7.463, 6.754, 8.6], [5.465, 2.98, 12.58], [7.619, 1.745, 12.103], [3.888, 0.28, 6.594], [4.923, 3.544, 6.016], [3.311, 8.715, 9.477], [9.679, 10.195, 7.871], [4.064, 0.499, 22.92], [2.772, 2.372, 24.617], [0.046, 2.364, 24.812], [4.176, 7.614, 25.107], [2.804, 0.615, 26.568], [8.056, 0.616, 26.568], [2.93, 8.48, 19.207], [9.264, 9.191, 17.436], [0.04, 5.86, 24.816], [8.05, 4.115, 26.583], [3.411, 4.125, 23.06], [0.905, 4.131, 18.995], [9.01, 0.141, 20.375], [4.757, 5.312, 21.22], [9.423, 4.111, 25.107], [2.8, 4.112, 26.578], [0.366, 0.609, 26.627], [3.637, 7.607, 17.528], [2.764, 5.858, 24.62], [1.132, 2.968, 21.673], [8.014, 5.858, 24.622], [2.942, 5.926, 22.364], [8.023, 2.374, 24.622], [0.047, 9.359, 24.808], [4.019, 9.177, 20.942], [3.213, 6.939, 20.447], [1.514, 2.363, 26.2], [8.053, 7.612, 26.573], [1.574, 7.64, 22.552], [5.612, 7.618, 26.637], [5.004, 3.825, 19.813], [10.353, 9.522, 19.198], [2.157, 5.475, 16.407], [7.16, 3.364, 21.332], [4.176, 4.115, 25.107], [6.765, 2.366, 26.204], [5.293, 9.363, 24.815], [7.211, 6.058, 21.651], [9.246, 0.53, 22.886], [9.407, 7.801, 22.791], [3.272, 2.746, 19.062], [4.288, 4.925, 18.116], [5.862, 1.955, 19.347], [0.362, 7.612, 26.632], [7.734, 6.313, 19.45], [5.616, 0.615, 26.63], [9.428, 7.61, 25.104], [5.609, 4.115, 26.636], [8.176, 9.429, 22.075], [4.182, 0.617, 25.103], [2.801, 7.612, 26.575], [6.76, 5.864, 26.207], [5.297, 2.367, 24.814], [7.744, 1.733, 20.011], [5.29, 5.866, 24.821], [0.157, 1.055, 21.527], [2.771, 9.362, 24.619], [2.516, 9.555, 22.516], [2.882, 2.248, 22.556], [8.961, 8.137, 20.326], [1.513, 9.359, 26.199], [0.564, 1.07, 19.365], [8.023, 9.362, 24.62], [4.794, 0.66, 20.692], [0.359, 4.11, 26.633], [9.433, 0.611, 25.102], [6.763, 9.364, 26.201], [1.445, 0.696, 23.066], [0.694, 9.515, 21.211], [1.509, 5.859, 26.204], [4.058, 7.504, 22.994], [5.255, 7.395, 21.254], [0.082, 7.296, 21.366], [3.696, 5.959, 16.857], [6.795, 4.639, 19.216], [6.638, 0.38, 16.104], [9.175, 4.248, 22.907], [1.615, 9.674, 18.216], [2.126, 1.478, 13.922], [10.228, 7.332, 15.499], [2.589, 0.841, 20.854], [6.189, 7.49, 19.489], [6.649, 3.129, 16.299], [0.887, 7.71, 19.56], [9.452, 2.781, 20.618], [8.841, 1.8, 15.287], [4.712, 5.903, 15.53], [8.325, 1.604, 18.083], [3.91, 10.482, 18.833], [7.595, 1.734, 16.419], [0.536, 10.153, 15.229], [2.385, 1.178, 18.707], [4.516, 2.554, 21.377], [7.638, 8.148, 15.347], [6.252, 4.188, 23.569], [3.274, 9.936, 15.355], [2.062, 1.553, 16.807], [6.521, 8.481, 22.279], [6.728, 0.384, 21.215], [1.988, 0.516, 15.298], [8.439, 6.527, 17.52], [9.504, 5.61, 20.454], [8.9, 7.814, 16.389], [0.211, 4.145, 20.482], [1.029, 5.483, 21.603], [7.499, 4.565, 22.548]]}, "structure_after_r2SCAN": {"cell_angstrom": [10.5, 10.5, 32.0], "elements": "O Si O O Si O O O O O O O Si Si O O Si Si O O Si O O O O O O Si Si O Si Si O Si Si Si O Si O O O Si Si O O O O O Si Si O O Si Si O O O O O O Si O O O O Si O O O O Si O O O O Hf O O Hf O O O O O O O Hf O O O O O O Hf O O O O Hf O O O Hf Hf O O Hf Hf O O O O O O O O Hf O Hf O Hf Hf O Hf O Hf O Hf O Hf Hf O Hf O O Hf O Hf Hf O O Hf O Hf Nb Tc O O O O O O O O O O O O O O O Tc O Nb O O O O O O O Tc O O Tc Tc O Tc", "tags": "1110101000100111000001001001111110110001010111110001001000010100101100101222221122111122212121221122121111222111111212221222212121112121222112111111111111111111111111111111111111", "positions_angstrom": [[2.511, 5.4, 10.4], [1.924, 8.126, 12.053], [10.245, 1.905, 11.159], [10.174, 3.996, 5.363], [6.021, 1.598, 11.923], [6.128, 1.006, 5.841], [5.678, 1.538, 10.333], [4.032, 7.667, 8.464], [0.287, 7.834, 7.679], [8.171, 8.088, 8.028], [5.324, 0.244, 12.534], [9.475, 1.37, 5.754], [5.433, 10.312, 6.735], [3.205, 4.126, 9.652], [9.814, 8.408, 9.997], [8.915, 10.142, 11.658], [9.619, 8.668, 8.429], [2.504, 10.096, 6.997], [2.319, 4.42, 5.741], [2.261, 8.677, 6.195], [0.765, 8.012, 6.134], [6.832, 7.048, 10.051], [1.303, 0.606, 6.624], [10.314, 9.224, 5.524], [8.352, 7.549, 12.073], [5.412, 8.695, 6.418], [7.575, 3.194, 5.665], [2.29, 5.224, 12.018], [4.682, 9.333, 12.015], [4.676, 4.092, 10.374], [6.82, 7.054, 11.663], [8.787, 1.152, 11.111], [10.234, 4.162, 9.945], [4.936, 7.294, 7.16], [5.098, 4.412, 11.927], [0.695, 3.198, 10.824], [6.409, 2.52, 7.967], [6.594, 1.3, 9.028], [6.242, 6.45, 7.607], [2.109, 2.916, 9.993], [8.523, 5.543, 8.587], [9.478, 8.646, 11.559], [10.264, 0.127, 6.408], [8.118, 1.177, 9.614], [1.162, 4.044, 12.153], [3.202, 8.97, 12.675], [6.284, 5.548, 12.081], [5.751, 8.126, 12.265], [9.132, 2.937, 6.071], [0.816, 5.0, 5.995], [6.099, 10.469, 8.218], [2.205, 8.076, 10.458], [6.217, 2.586, 6.342], [9.75, 4.507, 8.461], [1.853, 6.626, 12.655], [9.269, 3.171, 7.676], [0.504, 5.069, 7.593], [4.152, 6.164, 6.284], [0.719, 6.55, 5.431], [4.431, 9.407, 10.415], [3.755, 4.588, 6.514], [3.735, 4.877, 12.682], [2.544, 9.824, 8.589], [3.454, 4.271, 8.078], [0.41, 8.656, 12.345], [7.463, 6.754, 8.6], [5.5, 2.983, 12.579], [7.638, 1.741, 12.101], [3.888, 0.28, 6.594], [4.923, 3.544, 6.016], [3.313, 8.715, 9.472], [9.679, 10.195, 7.871], [4.859, 1.358, 22.477], [3.554, 3.226, 24.185], [0.829, 3.218, 24.38], [4.958, 8.467, 24.676], [3.587, 1.469, 26.136], [8.838, 1.47, 26.137], [3.673, 9.339, 18.771], [9.992, 10.023, 17.063], [0.822, 6.714, 24.384], [8.832, 4.969, 26.151], [4.183, 4.976, 22.616], [1.684, 5.023, 18.687], [9.806, 1.017, 19.994], [5.492, 6.191, 20.769], [10.205, 4.965, 24.676], [3.582, 4.966, 26.146], [1.148, 1.463, 26.195], [4.391, 8.449, 17.12], [3.546, 6.712, 24.188], [1.92, 3.839, 21.218], [8.796, 6.712, 24.19], [3.729, 6.784, 21.962], [8.805, 3.228, 24.19], [0.829, 10.213, 24.377], [4.803, 10.035, 20.501], [3.937, 7.819, 20.04], [2.296, 3.217, 25.768], [8.835, 8.465, 26.141], [2.341, 8.496, 22.16], [6.394, 8.472, 26.205], [5.783, 4.693, 19.362], [11.089, 10.401, 18.779], [3.444, 6.327, 15.507], [7.958, 4.187, 20.88], [4.958, 4.969, 24.675], [7.547, 3.22, 25.772], [6.075, 10.217, 24.384], [7.991, 6.861, 21.16], [10.036, 1.393, 22.462], [10.184, 8.669, 22.345], [4.023, 3.625, 18.615], [5.133, 5.794, 17.655], [6.624, 2.821, 18.897], [1.144, 8.466, 26.2], [8.492, 7.236, 18.981], [6.398, 1.469, 26.198], [10.21, 8.463, 24.673], [6.391, 4.969, 26.204], [8.923, 10.284, 21.674], [4.964, 1.47, 24.672], [3.583, 8.465, 26.143], [7.542, 6.718, 25.776], [6.08, 3.221, 24.383], [8.483, 2.551, 19.543], [6.072, 6.72, 24.389], [0.97, 1.865, 21.125], [3.553, 10.216, 24.187], [3.332, 10.384, 22.105], [3.699, 3.095, 22.131], [9.712, 9.015, 19.91], [2.295, 10.213, 25.768], [1.317, 1.956, 18.954], [8.805, 10.216, 24.188], [5.548, 1.523, 20.224], [1.141, 4.964, 26.202], [10.215, 1.465, 24.67], [7.545, 10.217, 25.77], [2.255, 1.538, 22.638], [1.511, 10.366, 20.777], [2.291, 6.713, 25.772], [4.823, 8.388, 22.556], [6.015, 8.262, 20.809], [0.884, 8.188, 20.948], [4.772, 6.889, 16.354], [7.604, 5.521, 18.814], [7.521, 1.205, 15.478], [9.982, 5.107, 22.434], [2.352, 10.54, 17.812], [2.789, 1.901, 13.499], [11.432, 8.064, 15.507], [3.36, 1.719, 20.418], [6.93, 8.355, 19.029], [7.323, 3.922, 15.938], [1.61, 8.562, 19.131], [10.222, 3.704, 20.05], [9.638, 2.868, 14.882], [6.073, 7.052, 15.309], [9.048, 2.351, 17.627], [4.655, 11.347, 18.39], [8.362, 2.59, 15.944], [1.075, 10.869, 14.984], [3.138, 2.052, 18.268], [5.296, 3.42, 20.92], [8.973, 8.91, 14.651], [6.998, 5.061, 23.111], [3.807, 10.45, 15.114], [2.802, 2.318, 16.342], [7.313, 9.276, 21.86], [7.484, 1.188, 20.717], [2.602, 1.111, 14.968], [9.194, 7.381, 17.039], [10.313, 6.488, 19.974], [9.929, 8.614, 15.987], [0.927, 5.018, 20.154], [1.806, 6.332, 21.225], [8.269, 5.399, 22.105]]}, "run_times": ["melt and quench of 2 cells with the learned potential PET-MAD, 64 runs (178 atoms): 2,289 to 5,426 s each on 4 vCPUs (AMD EPYC, Intel Xeon).", "r²SCAN relaxation, 127 runs (178 atoms): 216 to 880 s each on 16 vCPUs (AMD EPYC, Intel Xeon).", "HSE06 single point, 4 runs (178 atoms): 954 to 1,669 s each on 16 vCPUs (AMD EPYC, Intel Xeon)."]}